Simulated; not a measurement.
{"formula": "Ag2GeO2F2", "space_group": "C2/m", "property": "electric field gradients and quadrupole couplings", "method": {"name": "r²SCAN", "program": "dft", "known_error": "In our tests on 74 crystals, 83 quadrupole couplings of various elements lay typically 10% from the measured ones, and within 25% four times in five, though small ones can be far off."}, "notes": ["The gradients are for atoms at rest. Vzz is the tensor's principal value of largest size. A coupling is the size of eQVzz/h, for the isotope's tabulated quadrupole moment Q (Stone, IAEA, INDC(NDS)-0833, 2021).", "The remaining notes are on the crystal's structure and ground state.", "r²SCAN puts Cu's and Ag's filled d levels too high, so such a compound's gap is typically 0.8 to 1.5 eV too narrow, and can close."], "values": {"sites": {"Ag": {"Vzz_1e21_V_per_m2": -5.3, "asymmetry": 0.75}, "Ge": {"Vzz_1e21_V_per_m2": 9.29, "asymmetry": 0.4, "isotope": "73Ge", "quadrupole_coupling_size_MHz": 44.0, "highest_NQR_line_MHz": 7.24}, "O": {"Vzz_1e21_V_per_m2": -8.41, "asymmetry": 0.52, "Vzz_axis": "at 83° to its shortest bond (to Ge)", "isotope": "17O", "quadrupole_coupling_size_MHz": 5.21, "highest_NQR_line_MHz": 1.49}, "F": {"Vzz_1e21_V_per_m2": 11.7, "asymmetry": 0.58}}}, "structure": {"cell": {"a": 10.661, "b": 2.803, "c": 6.484, "beta": 118.59}, "sites": [["Ag", "4i", 0.1542, 0, 0.6872], ["Ge", "2a", 0, 0, 0], ["O", "4i", 0.3996, 0, 0.0495], ["F", "4i", 0.1359, 0, 0.3203]], "relaxed_in": "r²SCAN", "starting_structure": "a calculated one from the Alexandria database"}, "ground_state": {"method": "r²SCAN", "program": "dft", "energy_above_hull_meV_per_atom": 32, "magnetic_order": "none"}, "notes_on_the_results": {"notes": ["By Löwdin's projections, O's p orbital along the axis of Vzz holds 1.83 electrons, and the two across it 1.62 each on average. These counts move charge from anions to cations, so they compare only between sites with like neighbours, and to about 0.03 electron. In our tests such counts followed large changes of a gradient, but not always those of about 10%."]}, "run_times": {"this_property": ["r²SCAN single point with electric field gradients (7 atoms, 432 k-points): 11 s on 4 vCPUs (AMD EPYC).", "r²SCAN single point (7 atoms, 432 k-points): 12 s on 4 vCPUs (AMD EPYC).", "Together these used 92 vCPU-seconds."]}}